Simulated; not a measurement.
{"material": "amorphous Si₇₅Zr₂₅ oxynitride with 14% N", "nominal_atomic_percent": {"N": 9.12, "O": 56.03, "Si": 26.14, "Zr": 8.71}, "how_its_cells_were_made": "The learned potential PET-MAD-S 1.6 cooled 6 melts of about 100 atoms (starting temperature 3800 to 4500 K) at 83 to 99 K/ps, with its pressure corrected to DFT's, to 45% of their starting temperature, and then to 300 K in a few ps. VASP, in r²SCAN+rVV10 without spin, then relaxed each glass's atoms and volume at 0 K. Springs kept the hot anions from pairing. So fast a quench leaves more disorder than a real glass has, and the composition may really crystallise or unmix.", "cell": "Number 4 of 6. One cell's values scatter about the glass's.", "atoms_in_the_cell": {"N": 8, "O": 56, "Si": 25, "Zr": 9}, "structure": {"method": "A learned potential's quench, last relaxed in r²SCAN+rVV10 by our DFT code.", "cubic_cell_side_angstrom": 11.211, "positions_angstrom": {"N": [[2.83, 0.97, 2.15], [0.55, 7.87, 0.31], [3.61, 0.2, 10.83], [6.98, 8.98, 8.31], [2.5, 9.44, 1.31], [4.8, 7.79, 9.11], [10.67, 0.21, 8.94], [7.2, 4.81, 0.24]], "O": [[10.34, 4.79, 4.31], [6.25, 1.64, 3.42], [5.68, 1.62, 9.55], [10.35, 10.09, 2.29], [2.12, 4.47, 3.0], [8.71, 1.14, 2.41], [0.27, 2.21, 10.23], [2.86, 5.64, 9.11], [5.95, 9.61, 10.85], [6.36, 10.31, 6.32], [7.82, 10.13, 1.43], [7.81, 6.12, 7.07], [9.65, 3.68, 0.09], [5.22, 10.04, 2.2], [1.59, 9.36, 4.16], [3.54, 2.38, 4.34], [3.69, 10.91, 4.82], [6.57, 4.1, 8.29], [9.65, 0.42, 0.21], [1.43, 6.06, 4.97], [0.74, 4.86, 10.75], [4.99, 5.57, 10.56], [0.99, 0.02, 0.19], [5.99, 0.78, 0.79], [8.44, 1.3, 4.95], [3.18, 7.29, 11.18], [2.35, 9.32, 9.73], [4.13, 8.51, 4.16], [0.21, 2.18, 4.28], [4.83, 1.83, 6.62], [9.58, 6.23, 10.9], [2.41, 7.07, 2.7], [8.33, 3.42, 3.61], [4.86, 6.67, 6.54], [3.09, 9.0, 6.49], [8.11, 6.08, 4.41], [10.16, 6.8, 5.93], [4.56, 2.89, 0.08], [7.94, 8.33, 5.75], [8.57, 3.75, 6.49], [3.67, 4.19, 6.35], [7.93, 0.98, 8.07], [9.13, 10.25, 6.96], [7.02, 7.32, 10.6], [0.37, 6.52, 9.08], [10.86, 7.23, 3.41], [2.21, 0.56, 8.64], [5.58, 6.91, 1.59], [0.55, 2.91, 1.48], [2.09, 2.11, 6.49], [4.05, 5.69, 4.26], [10.33, 1.51, 6.9], [4.48, 10.5, 8.38], [6.14, 4.56, 5.7], [9.07, 5.42, 2.05], [0.96, 3.9, 8.26]], "Si": [[2.52, 5.81, 3.73], [9.19, 11.01, 1.64], [11.1, 6.64, 10.64], [10.96, 0.58, 10.51], [4.68, 5.31, 5.72], [8.52, 6.84, 5.81], [7.27, 4.58, 6.89], [3.9, 6.62, 9.87], [4.84, 1.33, 10.96], [6.28, 8.47, 9.71], [2.06, 8.52, 11.13], [8.87, 4.95, 3.55], [9.44, 0.39, 7.82], [3.16, 10.7, 9.33], [6.25, 6.23, 0.31], [7.81, 1.81, 3.55], [8.84, 5.02, 0.5], [6.29, 10.4, 1.01], [1.3, 5.17, 9.11], [3.53, 2.6, 5.98], [3.01, 9.44, 4.94], [2.47, 11.14, 0.89], [0.03, 3.41, 0.1], [7.71, 9.48, 6.89], [11.07, 6.28, 4.69]], "Zr": [[4.45, 0.73, 3.38], [5.99, 3.72, 10.12], [5.96, 0.63, 7.68], [9.81, 2.66, 5.33], [0.88, 1.82, 8.04], [4.12, 8.17, 2.25], [4.91, 8.55, 7.19], [1.7, 2.55, 3.09], [0.6, 8.73, 2.54]]}}, "density": {"method": "The volume that VASP's r²SCAN+rVV10 gave after the learned potential's quench.", "known_error": "It was 4% from the measured density (root mean square) in 45 oxide glasses and dense films.", "g_per_cm3": 2.98}, "thermal_conductivity": {"method": "Calculated by the harmonic theory of Allen and Feldman, in r²SCAN+rVV10 without spin, by our plane-wave PAW DFT code. That relaxed the cell's atoms again at its volume, to 0.003 eV/Å, and found its force constants by perturbation theory, at 500 eV and Γ. They were interpolated to 4×4×4 wavevectors, with the long-ranged forces of the Born charges. A mode's diffusivity sums its couplings to the others by the heat flux, and we gave that sum's delta function a Gaussian's standard deviation of 1.5 meV, which is four spacings of the lower half of the modes. The modes have Bose–Einstein statistics, and the structure is frozen at every temperature. Anharmonicity, the long free paths of sound waves, any electrons' heat and a film's interfaces are left out.", "known_error": "It usually reads low, and it failed its check on films. For about 55 bulk oxide glasses at room temperature, it gave a median 0.8 of the measured value, and 0.65 to 1.1 for eight in ten. About a quarter of those were measured as diffusivities, which we multiplied by our own heat capacities. For 19 oxide and nitride films the median was 0.8 too, but that range was 0.5 to 1.6, and it predicted the changes between one laboratory's films no better than assuming none. In–Zn and In–Ga–Zn oxides read 0.45 to 0.75, and no oxide of Hf or Zr could be checked. Other temperatures are nearly unchecked, and the cold values can be much lower still, as Si₃N₄'s was at 100 K.", "at_300_k_w_per_m_k": 0.724, "along_x_y_and_z_at_300_k_w_per_m_k": [0.819, 0.746, 0.608], "by_temperature_w_per_m_k": {"100 K": 0.377, "150 K": 0.511, "200 K": 0.604, "250 K": 0.672, "300 K": 0.724, "400 K": 0.798, "500 K": 0.845, "600 K": 0.876}}, "dielectric_response": {"method": "Perturbation theory in r²SCAN+rVV10 by our DFT code, on a shifted 2×2×2 mesh, with the ions' part from the harmonic modes at Γ. One soft mode can dominate that part in a cell.", "known_error": "These weren't themselves checked against measurements. In 356 oxide cells both constants were a median 2% above those of a method in VASP, whose static constant erred by about 25% against measured oxides. That one was 1.6 to 1.8 times too high for five of nine films with much La or Zr, and only 0.4 to 0.6 of the four highest measured constants, those of Nb₂O₅, SrTa₂O₆, LaLuO₃ and a bismuth borate.", "electronic_dielectric_constant": 2.84, "static_dielectric_constant": 6.82, "mean_born_charges_e": {"N": -2.24, "O": -1.9, "Si": 3.35, "Zr": 4.51}}, "run_times": ["r²SCAN+rVV10 relaxation, perturbation theory with a field and Allen–Feldman sums in our DFT code (98 atoms): 462 s on 16 vCPUs (AMD EPYC)."]}